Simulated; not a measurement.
{"material": "amorphous SiO₂/largely crystalline HfO₂ with an oxide layer of 50% Sn and 50% Sr", "family": "dipole layers between amorphous silica and largely crystalline hafnia", "design": {"dopant": "Sr", "codopant": "Sn", "share": 50}, "added_cations_1e14_per_cm2": {"Sn": 3.63, "Sr": 3.63}, "method": "Learned potentials made this structure. NEP89 quenched the two films, and PET-MAD relaxed them, and then, with every mass set to 25 u, melted the middle of the stack at 5000 K, held it at 3200 K for 4.5 ps, cooled it to 1400 K in 9 ps and then to 100 K, and relaxed it. r²SCAN at 500 eV (PAW, Γ point, dipole correction) then relaxed it for up to 12 steps, towards 0.12 eV/Å. Atoms tagged 0 stayed where the potentials put them, and those tagged 2 moved as one body. The undoped stacks' and crystalline oxides' values were calculated beforehand in the DFT code, with the same PAW files. A threshold shift is the vacuum step of a blank, which is the same stack with a layer of HfO₂, less this stack's.", "check_against_measurements": "This method missed its check: for six elements, differences between mean shifts were 0.32 V off, where 0.25 was allowed and predicting no change gives 0.44. That supports a large change's direction, and not its size. The other quantities are unchecked. No measured shift was compared for Sn. Measured with Sr alone, in other stacks: the most negative of five caps of unknown dose (Kirsch et al., Applied Physics Letters, 2008), whose shifts were 0.25 to 0.6 V in size (Sivasubramani et al., VLSI Symposium 2007).", "limits": "There is no silicon channel, gate metal or fixed charge, and the layer was put at the interface by hand. The potentials have no explicit long-range electrostatics. PET-MAD's energies favour large dipoles more than r²SCAN's do, so it probably exaggerates differences between layers. The slab's free faces can set its gap. The melt's height is fixed by an assumed volume for each oxide, which the added thickness mostly repeats.", "note": "This is one small glass. Its step scatters from glass to glass by 0.6 to 1.2 V, depending on the layer, so only the mean of many is a prediction. A state's shares are as the DFT code divides it among the atoms, and another division would give other shares.", "zero_of_the_shifts": "The blank only adds HfO₂ to HfO₂, which should shift nothing, yet its vacuum step lies 0.26 ± 0.05 V from that of the stack with no layer, for an unknown cause. So the zero of these shifts is unsure by about that much, and those from the blank were mostly more negative than the measured ones.", "threshold_shift_of_all_cells_V": {"mean": -0.624, "standard_error": 0.077, "cells": 123, "mean_from_the_stack_with_no_layer": -0.378}, "r2SCAN": {"vacuum_step_hafnia_less_silica_eV": -0.341, "slab_gap_eV": 2.97, "highest_filled_state_shares": {"O": 0.95, "Si": 0.0, "Hf": 0.03, "Sn": 0.01, "Sr": 0.01}, "lowest_empty_state_shares": {"O": 0.55, "Si": 0.07, "Hf": 0.02, "Sn": 0.34, "Sr": 0.01}, "threshold_shift_V": -1.299, "largest_force_left_eV_per_angstrom": 0.055, "dopants": {"Sn": {"effective_coordination_number": 4.7, "oxygen_bond_angstrom": 2.017, "share_of_its_oxygens_on_Si": 0.32, "share_of_its_oxygens_on_Hf": 0.68}, "Sr": {"effective_coordination_number": 5.4, "oxygen_bond_angstrom": 2.566, "share_of_its_oxygens_on_Si": 0.4, "share_of_its_oxygens_on_Hf": 0.65}}, "Si_O_Si_bridges": 42, "oxygens_on_one_Si": 11, "O_O_bonds": 0}, "HSE06_on_that_structure": {"vacuum_step_hafnia_less_silica_eV": -0.422, "slab_gap_eV": 4.013}, "structure_from_the_learned_potentials": {"cell_angstrom": [10.5, 10.5, 29.0], "elements": "O O Si O Si O Si O O O O Si O Si O O Si O O O O O O Si O O O O Si O O O Si Si Si O O Si O O Si O Si O O Si Si O O Si O Si Si O Si Si O O O O O O O O O O O Si O O Si Si O O Hf Hf O O O Hf Hf O O O O Hf Hf O Hf O Hf Hf O O O O O O O Hf Hf O O O O O O O O O Hf Hf O O O Hf Hf O O Hf O Hf O O O O Hf O Hf Hf O Hf Hf O O O O O Hf O Hf O O O Sn O O Sn O Sn O O Sn O Sr Sr O Sr O O O O O Sr", "tags": "00001100111011010101000000110000100001011011001110101111010001100100101011122122111212212221211121221111211112211212122221222111222112221212122111111111111111111111", "positions_angstrom": [[2.664, 7.051, 7.326], [5.564, 3.476, 7.797], [6.219, 0.589, 6.827], [2.446, 10.055, 8.737], [3.619, 4.238, 11.633], [7.685, 9.343, 11.696], [6.163, 3.412, 6.297], [1.375, 8.033, 5.293], [7.851, 6.983, 12.856], [7.351, 7.0, 10.222], [10.337, 7.402, 11.628], [8.824, 4.387, 7.115], [3.009, 8.529, 11.745], [4.051, 3.561, 14.495], [7.292, 1.156, 7.939], [0.729, 5.215, 10.414], [5.41, 6.345, 5.803], [4.141, 7.206, 9.614], [6.736, 7.254, 5.494], [0.45, 9.755, 10.216], [0.376, 8.959, 7.545], [8.032, 5.595, 7.795], [9.531, 3.603, 8.355], [0.558, 3.048, 8.377], [3.46, 4.846, 8.376], [6.916, 9.828, 6.093], [4.457, 3.596, 12.851], [6.066, 1.315, 10.41], [0.179, 8.973, 5.946], [4.008, 6.889, 5.109], [3.392, 2.081, 8.398], [5.607, 4.732, 5.48], [0.731, 3.778, 11.132], [7.649, 8.38, 6.285], [3.836, 6.4, 8.253], [9.908, 4.815, 5.974], [5.872, 1.86, 5.83], [8.788, 0.068, 11.748], [5.21, 6.528, 7.402], [1.52, 7.603, 9.58], [8.91, 2.848, 13.044], [7.77, 8.082, 7.895], [4.026, 7.369, 11.233], [9.694, 6.844, 9.119], [9.162, 8.438, 5.647], [3.307, 0.58, 7.775], [8.136, 6.842, 8.82], [8.219, 1.359, 12.636], [9.798, 3.372, 11.773], [0.934, 4.253, 5.869], [2.122, 3.655, 11.934], [4.21, 3.451, 8.661], [7.302, 1.075, 9.534], [7.572, 3.642, 13.488], [1.175, 9.098, 8.943], [7.116, 7.768, 11.664], [0.987, 2.714, 5.247], [4.34, 3.614, 10.302], [1.383, 4.032, 7.398], [1.86, 5.415, 5.236], [4.829, 0.07, 7.523], [0.992, 2.772, 9.878], [8.696, 0.672, 10.184], [2.594, 0.757, 6.32], [7.766, 3.491, 6.315], [5.182, 4.56, 15.091], [0.278, 0.039, 5.44], [2.464, 6.873, 5.706], [5.494, 7.815, 11.821], [0.528, 1.597, 7.629], [0.312, 6.729, 10.233], [1.073, 1.298, 6.099], [7.289, 3.505, 16.658], [0.69, 10.453, 16.506], [8.747, 5.369, 19.8], [2.503, 8.706, 23.47], [1.032, 8.709, 22.076], [8.483, 9.39, 17.723], [9.003, 8.717, 21.869], [2.505, 1.704, 23.469], [8.88, 8.811, 19.585], [10.285, 0.027, 20.207], [7.723, 10.477, 19.936], [1.357, 10.458, 23.891], [5.482, 8.641, 17.664], [2.504, 5.202, 23.467], [10.42, 3.456, 22.354], [4.96, 1.81, 18.047], [7.757, 5.208, 23.454], [3.802, 6.955, 23.84], [5.167, 6.957, 22.364], [3.843, 1.489, 19.689], [3.8, 10.456, 23.845], [6.697, 6.703, 15.76], [1.157, 6.678, 16.51], [7.844, 7.053, 19.381], [9.004, 1.707, 21.872], [1.957, 1.941, 19.075], [1.035, 5.205, 22.071], [5.164, 10.456, 22.367], [0.634, 3.42, 18.504], [9.876, 1.661, 18.238], [4.961, 10.423, 20.273], [1.993, 4.854, 19.114], [3.749, 8.71, 21.884], [4.896, 5.077, 18.034], [10.262, 6.834, 20.255], [4.705, 3.44, 20.141], [5.038, 6.957, 20.278], [6.279, 8.708, 22.071], [5.168, 3.456, 22.364], [7.214, 4.845, 15.201], [10.05, 3.434, 20.275], [6.281, 1.705, 22.077], [4.297, 2.006, 14.794], [10.422, 6.957, 22.353], [0.996, 6.678, 18.513], [9.054, 6.96, 23.822], [6.611, 10.455, 23.889], [7.756, 8.708, 23.456], [9.007, 5.209, 21.869], [3.855, 5.4, 19.711], [1.357, 3.457, 23.891], [9.052, 10.46, 23.832], [3.753, 1.704, 21.883], [2.976, 10.156, 18.725], [7.335, 8.536, 16.382], [0.491, 5.473, 13.346], [7.758, 1.706, 23.46], [10.419, 10.46, 22.357], [3.801, 3.452, 23.84], [4.419, 8.671, 19.304], [0.972, 0.097, 18.493], [6.281, 5.208, 22.07], [6.612, 3.46, 23.885], [1.359, 6.954, 23.885], [2.966, 8.745, 15.774], [9.052, 3.458, 23.825], [9.656, 6.928, 13.779], [3.753, 5.203, 21.884], [8.683, 1.643, 19.869], [1.035, 1.708, 22.075], [6.613, 6.959, 23.884], [0.387, 8.622, 18.523], [1.002, 8.59, 15.792], [9.337, 8.246, 15.38], [3.638, 5.86, 11.74], [1.08, 8.993, 11.988], [9.179, 5.402, 15.102], [6.014, 3.466, 18.193], [9.942, 2.676, 14.274], [2.656, 4.295, 14.829], [0.595, 4.332, 14.916], [7.568, 3.468, 19.475], [9.039, 1.009, 15.968], [4.056, 6.587, 16.123], [0.711, 3.373, 16.576], [4.404, 0.088, 16.266], [0.875, 8.224, 13.816], [9.981, 5.194, 18.265], [6.778, 10.09, 15.389], [10.131, 10.271, 12.557], [2.98, 7.19, 18.829], [5.752, 1.481, 12.863]]}, "structure_after_r2SCAN": {"cell_angstrom": [10.5, 10.5, 29.0], "elements": "O O Si O Si O Si O O O O Si O Si O O Si O O O O O O Si O O O O Si O O O Si Si Si O O Si O O Si O Si O O Si Si O O Si O Si Si O Si Si O O O O O O O O O O O Si O O Si Si O O Hf Hf O O O Hf Hf O O O O Hf Hf O Hf O Hf Hf O O O O O O O Hf Hf O O O O O O O O O Hf Hf O O O Hf Hf O O Hf O Hf O O O O Hf O Hf Hf O Hf Hf O O O O O Hf O Hf O O O Sn O O Sn O Sn O O Sn O Sr Sr O Sr O O O O O Sr", "tags": "00001100111011010101000000110000100001011011001110101111010001100100101011122122111212212221211121221111211112211212122221222111222112221212122111111111111111111111", "positions_angstrom": [[2.664, 7.051, 7.326], [5.564, 3.476, 7.797], [6.219, 0.589, 6.827], [2.446, 10.055, 8.737], [3.733, 4.166, 11.648], [7.822, 9.237, 11.674], [6.163, 3.412, 6.297], [1.375, 8.033, 5.293], [7.985, 6.883, 12.862], [7.434, 6.933, 10.226], [10.435, 7.295, 11.62], [8.824, 4.387, 7.115], [3.106, 8.451, 11.746], [4.222, 3.39, 14.505], [7.292, 1.156, 7.939], [0.799, 5.163, 10.37], [5.41, 6.345, 5.803], [4.189, 7.173, 9.62], [6.736, 7.254, 5.494], [0.482, 9.663, 10.251], [0.376, 8.959, 7.545], [8.032, 5.595, 7.795], [9.531, 3.603, 8.355], [0.558, 3.048, 8.377], [3.46, 4.846, 8.376], [6.916, 9.828, 6.093], [4.574, 3.489, 12.844], [6.141, 1.189, 10.418], [0.179, 8.973, 5.946], [4.008, 6.889, 5.109], [3.392, 2.081, 8.398], [5.607, 4.732, 5.48], [0.82, 3.745, 11.135], [7.649, 8.38, 6.285], [3.836, 6.4, 8.253], [9.908, 4.815, 5.974], [5.872, 1.86, 5.83], [8.932, -0.05, 11.702], [5.21, 6.528, 7.402], [1.571, 7.566, 9.543], [9.07, 2.71, 13.053], [7.77, 8.082, 7.895], [4.138, 7.3, 11.246], [9.749, 6.826, 9.079], [9.162, 8.438, 5.647], [3.307, 0.58, 7.775], [8.182, 6.838, 8.809], [8.382, 1.253, 12.569], [9.898, 3.323, 11.784], [0.934, 4.253, 5.869], [2.229, 3.59, 11.895], [4.21, 3.451, 8.661], [7.371, 0.987, 9.527], [7.717, 3.466, 13.517], [1.195, 9.068, 8.939], [7.235, 7.675, 11.684], [0.987, 2.714, 5.247], [4.419, 3.581, 10.284], [1.383, 4.032, 7.398], [1.86, 5.415, 5.236], [4.829, 0.07, 7.523], [1.02, 2.742, 9.862], [8.776, 0.559, 10.13], [2.594, 0.757, 6.32], [7.766, 3.491, 6.315], [5.372, 4.36, 15.112], [0.278, 0.039, 5.44], [2.464, 6.873, 5.706], [5.608, 7.743, 11.828], [0.528, 1.597, 7.629], [0.373, 6.675, 10.19], [1.073, 1.298, 6.099], [7.529, 3.238, 16.697], [0.987, 10.159, 16.532], [9.114, 5.073, 19.852], [2.877, 8.413, 23.512], [1.406, 8.416, 22.119], [8.796, 9.092, 17.796], [9.377, 8.424, 21.912], [2.878, 1.411, 23.512], [9.242, 8.516, 19.647], [10.658, -0.245, 20.25], [8.098, 10.192, 20.006], [1.731, 10.164, 23.933], [5.769, 8.375, 17.709], [2.878, 4.909, 23.51], [10.794, 3.162, 22.397], [5.291, 1.515, 18.099], [8.131, 4.914, 23.496], [4.176, 6.662, 23.882], [5.54, 6.663, 22.407], [4.17, 1.188, 19.736], [4.174, 10.162, 23.887], [6.94, 6.462, 15.839], [1.441, 6.426, 16.521], [8.208, 6.762, 19.465], [9.377, 1.413, 21.914], [2.308, 1.666, 19.053], [1.409, 4.912, 22.114], [5.538, 10.163, 22.409], [0.972, 3.139, 18.5], [10.226, 1.367, 18.266], [5.31, 10.137, 20.308], [2.343, 4.567, 19.085], [4.123, 8.417, 21.926], [5.243, 4.796, 18.102], [10.643, 6.528, 20.296], [5.066, 3.147, 20.178], [5.369, 6.672, 20.315], [6.653, 8.414, 22.113], [5.542, 3.162, 22.406], [7.403, 4.607, 15.279], [10.433, 3.148, 20.296], [6.655, 1.411, 22.12], [4.492, 1.828, 14.773], [10.796, 6.664, 22.395], [1.324, 6.398, 18.537], [9.428, 6.666, 23.865], [6.985, 10.161, 23.931], [8.13, 8.415, 23.498], [9.381, 4.915, 21.912], [4.183, 5.119, 19.76], [1.73, 3.163, 23.933], [9.426, 10.166, 23.875], [4.127, 1.41, 21.926], [3.298, 9.867, 18.792], [7.605, 8.295, 16.472], [0.658, 5.311, 13.366], [8.132, 1.412, 23.502], [10.792, 10.166, 22.399], [4.175, 3.159, 23.882], [4.735, 8.393, 19.374], [1.3, -0.18, 18.518], [6.655, 4.914, 22.112], [6.986, 3.167, 23.928], [1.733, 6.661, 23.928], [3.251, 8.509, 15.746], [9.426, 3.165, 23.868], [9.797, 6.749, 13.796], [4.127, 4.909, 21.926], [9.058, 1.348, 19.921], [1.409, 1.414, 22.117], [6.987, 6.665, 23.926], [0.718, 8.342, 18.575], [1.294, 8.321, 15.784], [9.582, 7.98, 15.421], [3.768, 5.788, 11.748], [1.176, 8.87, 12.002], [9.362, 5.186, 15.109], [6.336, 3.172, 18.293], [10.128, 2.497, 14.247], [2.818, 4.091, 14.833], [0.769, 4.161, 14.95], [7.93, 3.177, 19.522], [9.346, 0.767, 16.002], [4.348, 6.381, 16.258], [0.918, 3.101, 16.557], [4.699, -0.134, 16.273], [1.037, 8.059, 13.803], [10.322, 4.919, 18.296], [7.093, 9.87, 15.496], [10.248, 10.157, 12.574], [3.31, 6.905, 18.862], [5.947, 1.431, 12.852]]}, "run_times": ["melt and quench of 2 cells with the learned potential PET-MAD, 64 runs (164 atoms): 2,154 to 6,388 s each on 4 vCPUs (AMD EPYC, Intel Xeon).", "r²SCAN relaxation, 127 runs (164 atoms): 113 to 1,072 s each on 16 vCPUs (AMD EPYC, Intel Xeon).", "HSE06 single point, 3 runs (164 atoms): 432 to 1,224 s each on 16 vCPUs (AMD EPYC, Intel Xeon)."]}